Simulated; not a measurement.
{"formula": "BiInS3", "space_group": "Pnma", "property": "point defect", "of": {"defect": "Sn on Bi's site"}, "method": {"name": "r²SCAN+rVV10 supercell at one k-point, searched from several starting structures in PBEsol, corrected for its size, and set against HSE06's band edges", "program": "VASP 6.6.1, with our DFT code for the band edges and the permittivity, and pydefect 0.10.1 for the correction", "known_error": "Twenty donors' levels were 0.15 eV from measured ones on average, but the seven deeper than 0.1 eV were 0.4 off and the worst 1.4; formation energies were 0.5 eV off for Schottky and Frenkel pairs, nearly all in halides, and a like calculation of neutral oxygen vacancies was 0.8 eV off."}, "notes": ["Charges from +3 to −1 were calculated, in a supercell of 60 atoms whose images lie 10.1 Å apart. There, at one mean-value k-point, away from Γ, VASP relaxed 13 defect structures with PBEsol, and then, with r²SCAN+rVV10, the best at each charge that the defect held. A relaxation stops, often at its first step in the second functional, once it is predicted to gain under 4 meV more in the first or 8 meV in the second, and that gain is counted. One that runs out of steps may have up to 50 meV left. The size correction (after Kumagai and Oba) uses a static permittivity of 18 to 35 by axis.", "The remaining notes are on the crystal's structure and ground state.", "Without spin–orbit coupling, the gap in r²SCAN+rVV10 of a compound of Pb, Bi or Po can be far wider than the real one, as it is in PbTe and Bi₂Te₃.", "With spin–orbit coupling a gap in r²SCAN+rVV10 is usually too narrow, so it needn't be nearer the real one than the gap without."], "caution": "Some of these results are doubtful; see the notes after them.", "values": {"host_band_gap_eV": 2.17, "stable_charges": [1, -1], "further_charges_may_be_stable": true, "transition_levels": [{"charges": "+1/-1", "above_valence_band_eV": 1.1, "below_conduction_band_eV": 1.07}], "formation_energy_with_fermi_level_at_valence_band_top_eV": {"+3": -0.28, "+2": -0.4, "+1": -0.47, "0": 0.71, "-1": 1.73}, "formation_energy_with_fermi_level_in_mid_gap_eV": 0.61, "growth_for_these_energies": {"favours_the_defect": "most", "chemical_potentials_from_elements_at_0_K_eV": {"Sn": -0.53, "Bi": -0.41}, "in_equilibrium_with": ["solid In₂S₃ from the Materials Project", "solid Sn₂S₃ from the Materials Project"]}, "capture_of_a_carrier": {"charge_before": 0, "captures": "electron", "zero_phonon_line_eV": 1.16, "relaxation_energy_eV": 0.42, "mean_phonon_energy_meV": 27, "huang_rhys_factor": 15.2, "classical_barrier_to_nonradiative_capture_eV": 0.33, "emission_peak_if_radiative_eV": 0.74, "emission_width_at_300_K_eV": 0.36}}, "structure": {"cell": {"a": 9.333, "b": 3.903, "c": 13.11}, "sites": [["Bi", "4c", 0.0166, 0.25, 0.155], ["In", "4c", 0.1571, 0.25, 0.5428], ["S", "4c", 0.1605, 0.25, 0.9776], ["S", "4c", 0.3053, 0.25, 0.7095], ["S", "4c", 0.4965, 0.25, 0.1153]], "relaxed_in": "r²SCAN+rVV10", "starting_structure": "a calculated one from the Alexandria database"}, "ground_state": {"method": "r²SCAN+rVV10", "program": "our DFT code", "energy_above_hull_meV_per_atom": 0, "magnetic_order": "none"}, "notes_on_the_results": {"notes": ["Aligned by the mean electrostatic potential, HSE06's valence-band top lies 0.31 eV below r²SCAN+rVV10's, and its conduction-band bottom 0.15 eV above r²SCAN+rVV10's, whose gap is 1.72 eV with the supercell's settings. These values leave out spin–orbit coupling, which narrows the ground state's gap by 0.32 eV. Unless it is said below, a deep level stays put while those edges move, so its depth changes by that edge's shift.", "The level (+1/−1) takes more than one electron at once, but there the charge 0 lies 0.09 eV higher, so near that a negative U isn't shown.", "At a charge of −1, it has 6 S at 2.69 to 3.13 Å, where Bi had 6 S at 2.66 to 3.09 Å. At a charge of +1, it has 5 S at 2.43 to 2.58 Å, where Bi had 6 S at 2.66 to 3.09 Å (of which 1 S is now 3.79 Å away), and lies 0.7 Å off the site.", "At a charge of +3 it or the atoms near it can rearrange, but the best such structure that was found misses being stable by 0.20 eV where it comes nearest: it has 5 S at 2.40 to 2.61 Å, where Bi had 6 S at 2.66 to 3.09 Å (of which 1 S is now 4.26 Å away), and lies 1.1 Å off the site, and 2 S atoms have moved 0.9 to 1.0 Å towards the defect's site.", "At a charge of 0 the defect can capture an electron from the conduction-band bottom, which frees 1.16 eV. The atoms then move, by 3.3 amu^½ Å in mass-weighted distance, and give 0.42 eV to phonons, so the emission peaks at 0.74 eV. Of that relaxation, 0.13 eV is the correction for the cell's size, mostly for the ions' polarisation beyond it. The motion and its forces are only those within the cell. By the forces that set off that motion, the phonons' mean energy is 27 meV, and so the Huang–Rhys factor is 15. That makes the band 0.25 eV wide at half its height in the cold, and 0.36 eV at 300 K. The two states' parabolas cross 0.33 eV up, which is the classical barrier to capture without light. Any error in HSE06's gap passes into these energies. This capture is at the level (0/−1), 1.01 eV above the valence-band top and 1.16 eV below the conduction-band bottom. That isn't among the levels above, since the state at a charge of 0 misses being stable by 0.09 eV where it comes nearest. In that state, with one unpaired electron and 35% of the atoms' spin on one Sn, it has 6 S at 2.58 to 3.13 Å, where Bi had 6 S at 2.66 to 3.09 Å. Stiff modes rule the phonons' mean energy, so the Huang–Rhys factor is a lower bound. In our tests in GaN, this method's emission peaks were 0.15 to 0.9 eV too low.", "With the Fermi level less than 0.47 eV above the valence-band top, or less than 0.45 eV below the conduction-band bottom, its energy is below zero, so it would form until it had pushed the Fermi level back.", "At a charge of +2, where it isn't stable, the last carriers may be the band's own, which only so small a cell holds near the defect. Only the nearest neighbours are listed, so longer bonds may be left out.", "The remaining notes are on the crystal's structure and ground state.", "Learned potentials relaxed some other structures of this formula and put them higher, and DFT didn't calculate them, so one may still be lower."]}, "run_times": {"this_property": ["Our DFT code, r²SCAN single point, 2 runs (20 atoms): 10 s (20 k-points) and 20 s (84 k-points) on 4 vCPUs (AMD EPYC).", "Our DFT code, r²SCAN single point with band energies, 2 runs (20 atoms, 20 k-points): 10 s (bands at 32 k-points) and 13 s (bands at 67 k-points) on 16 vCPUs (AMD EPYC).", "Our DFT code, r²SCAN single point with band energies, 3 runs (20 atoms): from 15 s (20 k-points, bands at 10 k-points) to 16 s (20 k-points, bands at 17 k-points) on 4 vCPUs (AMD EPYC), summing to 46 s.", "Our DFT code, HSE06 single point with band energies (20 atoms, 24 k-points, bands at 3 k-points): 90 s on 32 vCPUs (AMD EPYC).", "Our DFT code, r²SCAN DFPT Γ-point phonons, permittivity and Born charges with their ground state (20 atoms, 36 k-points, further k-points of its own for the field's response): 70 s on 16 vCPUs (AMD EPYC).", "pydefect, finite-size charge corrections, 16 runs: 2 to 3 s each on 4 vCPUs, summing to 34 s.", "Its runs, timed or not, include those on the perfect crystal, and any on an element, but not those behind its hull of competing phases."]}}